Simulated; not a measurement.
{"formula": "SrIrV2O8", "space_group": "P-3m1", "property": "electric field gradients and quadrupole couplings", "method": {"name": "r²SCAN", "program": "dft", "known_error": "These runs use the DFT code's usual PAW data, as the ground state did."}, "notes": ["The gradients are for atoms at rest. Vzz is the tensor's principal value of largest size. A coupling is the size of eQVzz/h, for the isotope's tabulated quadrupole moment Q (Stone, IAEA, INDC(NDS)-0833, 2021). A site's number counts its element's sites in the structure's order.", "Spin–orbit coupling is left out, which can move the gradients at and beside Ir. In our tests it moved some heavy elements' by next to nothing, and Bi's in Bi₂Se₃ by over half.", "The gradients are those of the magnetic state, whose order, uneven filling of the orbitals or slight distortion can give a site a gradient or an asymmetry that the structure's symmetry forbids. Where it makes a site's atoms differ, the largest is given. An NQR line leaves out the hyperfine field of that order, which would split it.", "The gradient at Ir depends on how its open d shell is filled, which spin–orbit coupling, left out here, can change. In our tests on four salts of Fe with nearly degenerate d orbitals, the splittings were mostly 1.6 to 3 times too large.", "The remaining notes are on the crystal's structure and ground state.", "Without a U, r²SCAN can turn an insulating oxide or halide with moments into a metal.", "The magnetic orders were compared without spin–orbit coupling, which is strong on Ir, and can change which is lowest.", "r²SCAN can give a metal moments that are too large, or that the real one lacks, and can choose the wrong order."], "caution": "Some of these results are doubtful; see the notes after them.", "structure": {"cell": {"a": 5.507, "c": 6.731}, "sites": [["Sr", "1a", 0, 0, 0], ["Ir", "1b", 0, 0, 0.5], ["V", "2d", "1/3", "2/3", 0.2427], ["O", "2d", "1/3", "2/3", 0.9987], ["O", "6i", 0.1602, 0.8398, 0.3194]], "relaxed_in": "r²SCAN", "starting_structure": "a calculated one from the Alexandria database"}, "values": {"sites": {"Sr": {"Vzz_1e21_V_per_m2": -9.86, "asymmetry": 0.06, "isotope": "87Sr", "quadrupole_coupling_size_MHz": 72.7, "highest_NQR_line_MHz": 12.1}, "Ir": {"Vzz_1e21_V_per_m2": 14.4, "asymmetry": 0.89, "Vzz_axis": "at 34° to its shortest bond (to O)", "isotope": "191Ir", "quadrupole_coupling_size_MHz": 284, "highest_NQR_line_MHz": 160}, "V": {"Vzz_1e21_V_per_m2": -0.82, "asymmetry": 0.62, "isotope": "51V", "quadrupole_coupling_size_MHz": 1.03, "highest_NQR_line_MHz": 0.212}, "O1": {"Vzz_1e21_V_per_m2": 0.66, "asymmetry": 0.98, "isotope": "17O", "quadrupole_coupling_size_MHz": 0.407, "highest_NQR_line_MHz": 0.108}, "O2": {"Vzz_1e21_V_per_m2": 7.76, "asymmetry": 0.44, "isotope": "17O", "quadrupole_coupling_size_MHz": 4.81, "highest_NQR_line_MHz": 1.39}}}, "ground_state": {"method": "r²SCAN", "program": "dft", "energy_above_hull_meV_per_atom": 81, "magnetic_order": "antiferromagnetic", "kind_of_order_is_decided_in_this_method": false}, "notes_on_the_results": {"notes": ["At Ir, a coarser mesh of k-points changes the gradient by 7%.", "By Löwdin's projections in the DFT code, Ir's d orbitals hold 6.87 electrons, and dxy + dx²−y² − (dxz + dyz)/2 − dz² is +0.14, with z along the axis of Vzz. These counts move charge from anions to cations, so they compare only between sites with like neighbours, and to about 0.03 electron. A positive imbalance makes Vzz more positive, but uneven p orbitals, which aren't counted, often outweigh it.", "The gradient at Ir is less sure than the known error says.", "At Sr, V, O1 and O2, a coarser mesh of k-points may change the gradient by up to a quarter, or by 0.04 × 10²¹ V/m² where it is small.", "Where the asymmetry is near 1, Vzz's sign and axis say little.", "The remaining notes are on the crystal's structure and ground state.", "The magnetic order is undecided, since the lowest states are too close to rank with confidence.", "A distortion to a lower symmetry strains the crystal by up to 0.2% and shifts atoms by up to 0.02 Å, which is averaged out in the structure that is given.", "The ground state's Fermi level lies about 0.4 eV below a gap of about 1.6 eV, with 2 holes between them for every 24 atoms."]}, "run_times": {"this_property": ["r²SCAN single point with electric field gradients (24 atoms, 576 k-points, spin-polarised): 2.5 min on 16 vCPUs (Intel Xeon).", "r²SCAN single point with electric field gradients on a coarser k-mesh as a check (24 atoms, 243 k-points, spin-polarised): 76 s on 16 vCPUs (Intel Xeon).", "r²SCAN single point (24 atoms, 243 k-points, spin-polarised): 60 s on 16 vCPUs (AMD EPYC).", "Together these used 76 vCPU-minutes."]}}